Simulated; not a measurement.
{"material": "HfO2 with Ce on 6.25% of the cation sites, as a (111) film at -3% biaxial strain", "wanted": "its permittivity, stiffness and piezoelectric constants", "series": ["Fluorite oxides with 2 Ce on cation sites, in a cell of 32 formula units, as a (111) film at -3% strain: the host changes", "HfO2 with 2 X on cation sites, in a cell of 32 formula units, as a (111) film at -3% strain: the element X changes", "HfO2 with 2 Ce on cation sites, in a cell of 32 formula units, as a (111) film: the strain changes"], "method": "Plane-wave PAW DFT in our DFT code, at 0 K, in a neutral periodic cell of 32 formula units, Hf30Ce2O64, with a smooth cutoff centred at 570 eV (510 in HSE06). Structures were searched with the learned potential PET-MAD, and relaxed on the forces of r²SCAN+rVV10. The cations are in one fixed quasi-random arrangement. The search for the tetragonal phase leans against forms in which Hf and Zr lose their eighth bond, so such a form can lie lower. The film is a bulk cell with no surfaces, whose plane is held at this strain from the same composition's stress-free polar phase (positive is tensile). It can stretch and shear out of that plane. The other phases are clamped to that plane, each in the lowest of the orientations that fit it best. One that wasn't found may last in an orientation that fits less well. Values in r²SCAN, PBEsol and LDA are each relaxed again in that functional, on its own lattice. Gaps are between the last filled and the first empty level on four k-points that include Γ, after a search for lower electronic states, and HSE06's are on the r²SCAN+rVV10 structures. Optical permittivities and Born charges are by perturbation theory, on k-points that our DFT code refines. The ions' harmonic response, the stiffness and the Berry phases are by finite differences on the k-point (¼, ¼, ¼).", "definitions": "Permittivities are relative and at fixed strain, stiffnesses are at fixed field, and piezoelectric constants are the proper ones. All are those of one domain, with no part from moving walls, hopping defects or a change of phase. Axes 1, 2 and 3 are x, y and z, which lie along or near each cell's a, b and c. In the polar phase a is the long axis, and c points along the polarisation as counted from the fluorite structure. The tetragonal phase has a cell like the fluorite's, and its fourfold axis is that of its largest shift, which is usually a. d33f is along the normal of the film, with the plane across it clamped. A mean is a third of the trace. Stiffnesses are the slopes of the stress in the strained state, and C13 is that of σ3. The effective polar frequency is that at which one vibration with all the Born charges' strength would give the ions' part of the permittivity. The shifts are means along axis 3, for a field or a strain along it, and linearity is tested only there. Coordinations are Hoppe's effective ones.", "known_errors": ["Mean errors of r²SCAN+rVV10 against measurements at room temperature, with marks that were set beforehand: monoclinic and polar fluorites' static permittivity, 17% on 4 values (mark 25%); bulk yttria-stabilised zirconia's static permittivity, 21% on 4 values (mark 20%) and 44% on 1 change with doping, which misses; doped tetragonal and cubic films' static permittivity, 41% on 6 values (mark 25%), which misses; yttria-stabilised zirconia's optical permittivity, 9% on 1 value (mark 10%).", "For HfO2 and its alloys alone, the sizes were off by these amounts: static permittivity −31 to +145% (8 values).", "For ZrO2 and its alloys alone, the sizes were off by these amounts: static permittivity −11 to +27% (6 values); optical permittivity +9% (1 value).", "Laboratories differ by up to about half on these permittivities. Stiffnesses, piezoelectric constants, strained films and uncompensated vacancies weren't checked against measurements.", "Against denser k-meshes, in one or two doped cells, the semilocal permittivities, stiffnesses and e33 moved by 0.2% at most, and the shears' e by under 2%, but the one k-point splits tetragonal HfO2's two equal principal values by up to 6%.", "In 16 polar cells VASP, along our DFT code's patterns of shifts, differed on average by 2.9% in the ions' part of ε33, 3.7% in e33 and 0.6% in C33.", "In 3 doped hafnias, the standard deviation between two or three quasi-random arrangements was 0 to 2% in the monoclinic phase's mean static permittivity, 1 to 5% in the polar one's, 18 to 39% in the tetragonal one's and 7 to 43% in e33.", "In 5 doped zirconias, the standard deviation between two or three quasi-random arrangements was 0 to 1% in the monoclinic phase's mean static permittivity, 1 to 10% in the polar one's, 2 to 7% in the tetragonal one's and 3 to 32% in e33."], "doubts": ["Some of these results are doubtful; see the notes after them."], "phases": {"polar orthorhombic (Pca2₁)": {"mean_static_permittivity": {"r²SCAN+rVV10": 21.2, "r²SCAN": 21.8, "PBEsol": 22.6, "LDA": 21.6}, "static_permittivity_normal_to_the_film": {"r²SCAN+rVV10": 23.1, "r²SCAN": 24.0, "PBEsol": 24.7, "LDA": 23.2}, "static_permittivity_11_22_33": {"r²SCAN+rVV10": [18.5, 22.1, 22.8], "r²SCAN": [19.0, 23.0, 23.4], "PBEsol": [19.8, 24.0, 24.0], "LDA": [18.9, 22.9, 22.8]}, "mean_optical_permittivity": {"r²SCAN+rVV10": 4.9, "r²SCAN": 4.87, "PBEsol": 5.34, "LDA": 5.36}, "e33_C_per_m2": {"r²SCAN+rVV10": -2.13, "r²SCAN": -1.87, "PBEsol": -2.04, "LDA": -2.31}, "e31_C_per_m2": {"r²SCAN+rVV10": -1.15, "r²SCAN": -1.31, "PBEsol": -1.1, "LDA": -0.94}, "e32_C_per_m2": {"r²SCAN+rVV10": -1.65, "r²SCAN": -1.6, "PBEsol": -1.6, "LDA": -1.6}, "e15_C_per_m2": {"r²SCAN+rVV10": -0.07, "r²SCAN": -0.11, "PBEsol": -0.06, "LDA": 0.0}, "e24_C_per_m2": {"r²SCAN+rVV10": 0.76, "r²SCAN": 0.78, "PBEsol": 0.82, "LDA": 0.84}, "d33f_pm_per_V": {"r²SCAN+rVV10": -3.97, "r²SCAN": -4.56, "PBEsol": -4.13, "LDA": -3.51}, "C11_C22_C33_GPa": {"r²SCAN+rVV10": [456, 430, 404], "r²SCAN": [438, 430, 415], "PBEsol": [433, 412, 390], "LDA": [467, 431, 396]}, "C23_C13_C12_GPa": {"r²SCAN+rVV10": [152, 154, 196], "r²SCAN": [152, 147, 185], "PBEsol": [149, 152, 189], "LDA": [157, 168, 209]}, "C44_C55_C66_GPa": {"r²SCAN+rVV10": [97, 103, 144], "r²SCAN": [94, 96, 138], "PBEsol": [89, 94, 134], "LDA": [94, 103, 144]}, "gap_eV": {"r²SCAN+rVV10": 2.52, "r²SCAN": 2.46, "PBEsol": 2.21, "LDA": 2.27, "HSE06": 4.16}, "lattice_constants_A": {"r²SCAN+rVV10": [5.177, 4.999, 5.034], "r²SCAN": [5.192, 5.012, 5.053], "PBEsol": [5.173, 5.0, 5.035], "LDA": [5.127, 4.96, 4.991]}, "what_explains_them_in_r²SCAN+rVV10": {"angles_deg": [87.5, 87.8, 87.9], "volume_per_cation_site_A3": 32.49, "density_g_per_cm3": 10.634, "by_element": {"Ce": {"coordination": 6.7, "bond_A": 2.242, "bader_charge_e": 2.41, "mean_born_charge_e": 5.52, "shift_against_O_pm_per_MV_per_cm": 0.92, "shift_against_O_pm_per_percent_of_strain": -1.94}, "Hf": {"coordination": 6.8, "bond_A": 2.111, "bader_charge_e": 2.72, "mean_born_charge_e": 5.24, "shift_against_O_pm_per_MV_per_cm": 0.71, "shift_against_O_pm_per_percent_of_strain": -1.36}, "O": {"coordination": 3.4, "bond_A": 2.116, "bader_charge_e": -1.35, "mean_born_charge_e": -2.63}}, "mean_stress_in_the_plane_GPa": -13.5, "anions'_mean_polar_shift_A": 0.29, "effective_polar_frequency_per_cm": 318, "ions'_part_of_the_permittivity_33": {"linear": 18.0, "between fields of ±1 MV/cm": 18.0}, "with_the_ions_clamped": {"e33_C_per_m2": 0.64, "C33_GPa": 483}, "ions'_part_of_e33_C_per_m2": {"linear": -2.77, "between strains of ±0.5%": -2.77}}}, "tetragonal (P4₂/nmc)": {"orientation": "It has its fourfold axis at about 55° to the film's normal.", "mean_static_permittivity": {"r²SCAN+rVV10": 20.0, "r²SCAN": 20.6, "PBEsol": 21.0, "LDA": 20.0}, "static_permittivity_normal_to_the_film": {"r²SCAN+rVV10": 16.7, "r²SCAN": 16.9, "PBEsol": 17.4, "LDA": 17.0}, "static_permittivity's_principal_values": {"r²SCAN+rVV10": [15.9, 18.9, 25.2], "r²SCAN": [16.1, 19.2, 26.5], "PBEsol": [16.8, 19.8, 26.6], "LDA": [16.4, 19.0, 24.7]}, "mean_optical_permittivity": {"r²SCAN+rVV10": 4.75, "r²SCAN": 4.73, "PBEsol": 5.16, "LDA": 5.18}, "gap_eV": {"r²SCAN+rVV10": 2.45, "r²SCAN": 2.41, "PBEsol": 2.16, "LDA": 2.22, "HSE06": 4.01}, "lattice_constants_A": {"r²SCAN+rVV10": [5.267, 5.127, 5.135], "r²SCAN": [5.291, 5.14, 5.148], "PBEsol": [5.265, 5.13, 5.137], "LDA": [5.208, 5.089, 5.096]}, "share_of_Hf_and_Zr_with_eight_bonds_of_those_that_vacancies_allow": {"r²SCAN+rVV10": 0.0, "r²SCAN": 0.0, "PBEsol": 0.0, "LDA": 0.0}, "what_explains_them_in_r²SCAN+rVV10": {"angles_deg": [85.1, 85.8, 85.6], "volume_per_cation_site_A3": 34.36, "density_g_per_cm3": 10.056, "by_element": {"Ce": {"coordination": 6.9, "bond_A": 2.279, "bader_charge_e": 2.41, "mean_born_charge_e": 5.41, "shift_against_O_pm_per_MV_per_cm": 0.74}, "Hf": {"coordination": 6.4, "bond_A": 2.124, "bader_charge_e": 2.72, "mean_born_charge_e": 5.08, "shift_against_O_pm_per_MV_per_cm": 0.68}, "O": {"coordination": 3.3, "bond_A": 2.133, "bader_charge_e": -1.35, "mean_born_charge_e": -2.55}}, "mean_stress_in_the_plane_GPa": 1.3, "anions'_mean_tetragonal_shift_along_a_b_c_A": [0.34, 0.0, 0.02], "effective_polar_frequency_per_cm": 309, "ions'_part_of_the_permittivity_33": {"linear": 16.9, "between fields of ±1 MV/cm": 16.9}}}, "monoclinic (P2₁/c)": {"not_found": "It relaxed to a structure nearer to the tetragonal phase. It ended 0.33 Å rms from the pure tetragonal phase, with 0 atoms over 0.7 Å from its sites, and 37% of the way to the monoclinic phase."}}, "changes": {"from": "HfO2 with Ce on 6.25% of the cation sites, as a (111) film at 0% biaxial strain", "the polar phase's static permittivity normal to the film": {"r²SCAN+rVV10": 0.8, "r²SCAN": 0.9, "PBEsol": 1.0, "LDA": 0.8, "methods_agree_on_the_sign": "yes"}, "the polar phase's e33, in C/m²": {"r²SCAN+rVV10": -0.68, "r²SCAN": -0.56, "PBEsol": -0.67, "LDA": -0.8, "methods_agree_on_the_sign": "yes"}, "the polar phase's d33 with its plane clamped, in pm/V": {"r²SCAN+rVV10": -1.71, "r²SCAN": -2.02, "PBEsol": -1.94, "LDA": -1.69, "methods_agree_on_the_sign": "yes"}, "the tetragonal phase's static permittivity normal to the film, with its fourfold axis at about 55° to the film's normal": {"r²SCAN+rVV10": -71.7, "r²SCAN": -123.3, "PBEsol": -68.5, "LDA": -38.2, "methods_agree_on_the_sign": "yes"}}, "r²SCAN+rVV10_structure_of_the_polar_phase": {"cell_A": [[10.349, 0.204, 0.224], [0.161, 9.994, 0.224], [0.161, 0.204, 10.065]], "fractional_positions": {"Ce": "0.9917 0.0033 0.9918; 0.7582 0.4952 0.7443", "Hf": "0.9850 0.9921 0.4998; 0.0173 0.7560 0.7503; 0.0170 0.7571 0.2499; 0.9858 0.4915 0.0015; 0.9883 0.4926 0.4950; 0.0168 0.2597 0.7481; 0.0171 0.2602 0.2564; 0.7621 0.9870 0.7455; 0.7665 0.9875 0.2510; 0.7338 0.7636 0.0051; 0.7325 0.7619 0.4983; 0.7658 0.4896 0.2485; 0.7306 0.2611 0.0009; 0.7319 0.2552 0.4961; 0.4839 0.9941 0.0017; 0.4831 0.9913 0.4996; 0.5146 0.7599 0.7547; 0.5164 0.7582 0.2517; 0.4852 0.4942 0.0019; 0.4849 0.4907 0.4994; 0.5144 0.2536 0.7518; 0.5165 0.2569 0.2516; 0.2654 0.9871 0.7498; 0.2656 0.9883 0.2504; 0.2350 0.7556 0.9999; 0.2324 0.7584 0.5005; 0.2662 0.4873 0.7491; 0.2668 0.4893 0.2517; 0.2348 0.2638 0.0045; 0.2346 0.2576 0.4996", "O": "0.8672 0.8512 0.8721; 0.8807 0.8479 0.6231; 0.8718 0.8522 0.3760; 0.8765 0.8470 0.1283; 0.9393 0.5858 0.8183; 0.8214 0.5896 0.5502; 0.9376 0.5822 0.3073; 0.8135 0.5859 0.0638; 0.8758 0.3424 0.8797; 0.8838 0.3490 0.6187; 0.8689 0.3541 0.3760; 0.8816 0.3525 0.1270; 0.9292 0.0842 0.7910; 0.8103 0.0809 0.5588; 0.9344 0.0858 0.3137; 0.8097 0.0904 0.0718; 0.6163 0.8983 0.8756; 0.6289 0.8923 0.6253; 0.6178 0.8938 0.3746; 0.6304 0.8983 0.1273; 0.6829 0.6712 0.8282; 0.5720 0.6511 0.5781; 0.6856 0.6617 0.3190; 0.5642 0.6611 0.0705; 0.6094 0.3857 0.8779; 0.6259 0.3841 0.6192; 0.6182 0.3939 0.3714; 0.6318 0.3963 0.1252; 0.6839 0.1586 0.8189; 0.5626 0.1548 0.5680; 0.6842 0.1600 0.3183; 0.5613 0.1614 0.0686; 0.3702 0.8531 0.8771; 0.3811 0.8491 0.6248; 0.3695 0.8522 0.3764; 0.3838 0.8523 0.1249; 0.4357 0.5852 0.8174; 0.3178 0.5872 0.5680; 0.4341 0.5865 0.3166; 0.3162 0.5867 0.0706; 0.3679 0.3520 0.8747; 0.3808 0.3494 0.6239; 0.3712 0.3528 0.3761; 0.3819 0.3520 0.1252; 0.4281 0.0856 0.8160; 0.3141 0.0861 0.5704; 0.4331 0.0855 0.3163; 0.3130 0.0878 0.0690; 0.1237 0.8839 0.8676; 0.1317 0.8949 0.6233; 0.1178 0.8934 0.3735; 0.1395 0.8880 0.1278; 0.1878 0.6568 0.8189; 0.0660 0.6578 0.5693; 0.1842 0.6580 0.3230; 0.0638 0.6618 0.0652; 0.1199 0.3923 0.8742; 0.1336 0.3932 0.6250; 0.1210 0.3929 0.3741; 0.1334 0.4011 0.1274; 0.1728 0.1487 0.8329; 0.0646 0.1610 0.5637; 0.1868 0.1600 0.3212; 0.0682 0.1726 0.0792"}}, "notes_on_the_results": {"doubts": ["In every method the tetragonal cell has distorted with the cell's own period, and only 0% of the Hf and Zr that could have eight bonds keep them. That can halve its permittivity."]}, "run_times": ["one phase's search with PET-MAD, and its r²SCAN+rVV10 relaxations in our DFT code, 6 runs (96 atoms): 307 to 519 s each on 4 vCPUs (AMD EPYC).", "one phase's r²SCAN+rVV10 relaxations in our DFT code as a clamped film, with starts and steps from PET-MAD, 3 runs (96 atoms): 260 to 497 s each on 8 vCPUs (AMD EPYC, Intel Xeon).", "r²SCAN+rVV10 relaxations and responses to fields and strains, for 2 phases, in our DFT code (96 atoms): 2,897 s on 16 vCPUs (AMD EPYC).", "the phases relaxed again in r²SCAN, in our DFT code, with steps from PET-MAD (96 atoms): 155 s on 8 vCPUs (AMD EPYC).", "r²SCAN relaxations and responses to fields and strains, for 2 phases, in our DFT code (96 atoms): 1,923 s on 16 vCPUs (AMD EPYC).", "the phases relaxed again in PBEsol, in our DFT code, with steps from PET-MAD (96 atoms): 108 s on 8 vCPUs (AMD EPYC).", "PBEsol relaxations and responses to fields and strains, for 2 phases, in our DFT code (96 atoms): 1,030 s on 16 vCPUs (AMD EPYC).", "the phases relaxed again in LDA, in our DFT code, with steps from PET-MAD (96 atoms): 148 s on 8 vCPUs (AMD EPYC).", "LDA relaxations and responses to fields and strains, for 2 phases, in our DFT code (96 atoms): 882 s on 16 vCPUs (AMD EPYC).", "HSE06 single points in our DFT code, with a search for lower electronic states (96 atoms): 30 s on one H200."]}